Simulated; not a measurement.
{"formula": "Sr5La5CuNi4O20", "space_group": "P1", "property": "orbital make-up of the electronic states", "method": {"name": "r²SCAN+U (U = 3 eV on Cu and 2.4 eV on Ni), with Löwdin's projections of the states", "program": "our DFT code", "known_error": "In our tests on eleven compounds of Cr to Ni, VASP's U, which acts on other orbitals than our DFT code's, gave the d states 1 to 9 points more of the valence edge, in one made the lowest empty state another band's, and moved the d states' centre up by up to 0.4 eV and the anion's p down by up to 0.6 in the five where those were compared, while another choice of orbitals often changes a share by 10 to 60% of itself."}, "notes": ["Our DFT code projects the states on free atoms' orbitals, made orthogonal by Löwdin's method, and our own script averages over energy, so counts and shares are approximate.", "A shell's centre is the mean energy of the middle 80% of its filled states, over all its element's atoms, and its marks are the means around their 10% and 90% points. Its count includes its share of the bonds, so a formally empty shell has one too.", "What a shell has below the lowest energy that is counted, as in the 2s bands of N, O and F, is left out, so its count can be short.", "Energies are from the Fermi level, and states are counted down to −12 eV. A shell may have gaps between its marks, so its centre is a mean and needn't be a level. Weight in a distant band can pull a mark far out, and the centre too.", "The U lowers the filled states of the shell that it acts on and raises the empty ones, so these figures depend on its size.", "Densities of states are of both spins, and are converged to about 5%, except beside narrow peaks and in dips. Those at the Fermi level are averaged over about 0.1 eV, so beside a steep edge they take in its tail.", "The rest of the states lies in shells that aren't named, such as most elements' outer s, or in no orbital, as between the atoms. Most metals' empty p shells aren't projected on, so their neighbours' counts and shares take in part of that weight.", "The empty d shell of Sr is projected on for the shares, and not for the counts.", "The d shells of Sr and La are wide enough to take in part of the neighbours' states, so their weight in the filled states and at the Fermi level can be too high.", "The f shell of La is empty in the free atom, so its count is mixed in from other states, and its weight in the filled states and at the Fermi level depends much on the projection.", "The remaining notes are on the crystal's structure and ground state.", "r²SCAN+U can choose the wrong magnetic order, or give one to a crystal that really has none."], "caution": "The crystal's structure or ground state is in some doubt; see the notes after the results.", "structure": {"cell": {"a": 6.768, "b": 8.589, "c": 8.583, "alpha": 90.05, "beta": 67.53, "gamma": 82.69}, "sites": [["Sr", "1a", 0, 0, 0], ["Sr", "1a", -0.001, 0.5992, 0.8026], ["Sr", "1a", 0.0001, 0.2, 0.6033], ["Sr", "1a", 0.0004, 0.3998, 0.2001], ["Sr", "1a", 0.4317, 0.8562, 0.5716], ["La", "1a", 0.4406, 0.2562, 0.7681], ["La", "1a", 0.4429, 0.0553, 0.171], ["La", "1a", 0.4434, 0.4572, 0.3705], ["La", "1a", 0.4444, 0.6549, 0.9673], ["La", "1a", 0.9889, 0.8005, 0.4049], ["Cu", "1a", 0.7245, 0.728, 0.1842], ["Ni", "1a", 0.7183, 0.9277, 0.7856], ["Ni", "1a", 0.7264, 0.3264, 0.9837], ["Ni", "1a", 0.7247, 0.1286, 0.3846], ["Ni", "1a", 0.7251, 0.5266, 0.5846], ["O", "1a", 0.032, 0.8943, 0.6834], ["O", "1a", 0.0548, 0.2914, 0.8856], ["O", "1a", 0.0563, 0.0861, 0.2892], ["O", "1a", 0.0598, 0.5052, 0.4806], ["O", "1a", 0.0616, 0.6962, 0.0895], ["O", "1a", 0.3749, 0.7626, 0.2822], ["O", "1a", 0.3945, 0.5485, 0.6875], ["O", "1a", 0.3974, 0.1727, 0.4816], ["O", "1a", 0.3986, 0.3574, 0.0813], ["O", "1a", 0.4002, 0.9614, 0.8873], ["O", "1a", 0.7107, 0.8314, 0.9844], ["O", "1a", 0.7103, 0.5292, 0.088], ["O", "1a", 0.7098, 0.1238, 0.8862], ["O", "1a", 0.7152, 0.4245, 0.791], ["O", "1a", 0.7137, 0.2304, 0.1838], ["O", "1a", 0.7107, 0.7306, 0.6895], ["O", "1a", 0.7109, 0.0274, 0.5916], ["O", "1a", 0.7202, 0.3269, 0.4859], ["O", "1a", 0.7138, 0.9323, 0.2887], ["O", "1a", 0.7139, 0.6286, 0.388]], "relaxed_in": "r²SCAN+U (U = 3 eV on Cu and 2.4 eV on Ni)", "starting_structure": "a calculated one from the Materials Project"}, "values": {"filled_shells": {"La 5d": {"electrons_per_atom": 1.2, "centre_eV": -2.99, "lower_mark_eV": -5.2, "upper_mark_eV": -1.6}, "La 4f": {"electrons_per_atom": 0.2, "centre_eV": -2.17, "lower_mark_eV": -4.5, "upper_mark_eV": -1.2}, "Cu 3d": {"electrons_per_atom": 9.0, "centre_eV": -4.67, "lower_mark_eV": -6.3, "upper_mark_eV": -1.8}, "Ni 3d": {"electrons_per_atom": 8.1, "centre_eV": -3.78, "lower_mark_eV": -5.6, "upper_mark_eV": -1.4}, "O 2p": {"electrons_per_atom": 5.0, "centre_eV": -2.6, "lower_mark_eV": -5.2, "upper_mark_eV": -1.2}}, "states_at_the_fermi_level_per_eV_per_atom": 0.016, "mean_states_per_eV_per_atom_in_ranges_from_the_fermi_level": {"−1.5 to 0 eV": 0.54, "−0.3 to 0 eV": 0.043, "0 to 0.3 eV": 0.091, "0 to 1.5 eV": 0.095}, "shares_at_the_fermi_level_percent": {"O 2p": 62, "Ni 3d": 24, "Cu 3d": 6, "La 5d": 2, "Sr 4d": 1, "La 4f": 1, "the rest": 5}, "states_at_the_fermi_level_per_eV_per_atom_of_its_element": {"Sr 4d": 0.001, "La 5d": 0.002, "La 4f": 0.001, "Cu 3d": 0.033, "Ni 3d": 0.033, "O 2p": 0.017}}, "ground_state": {"method": "r²SCAN+U", "program": "our DFT code", "energy_above_hull_meV_per_atom": 2, "magnetic_order": "ferrimagnetic", "kind_of_order_is_decided_in_this_method": false}, "notes_on_the_results": {"notes": ["Within 1.5 eV of the Fermi level the density of states, per eV and atom and averaged over about 0.1 eV, is highest (1.52) at the lower end of that range. Within 1.5 eV of the Fermi level it is lowest (0.008) at +1.45 eV.", "The remaining notes are on the crystal's structure and ground state.", "The magnetic order is undecided, since the lowest states are too close to rank with confidence.", "The gap depends on the order: in r²SCAN+U and on the same k-points, another state, with opposed spins and no net moment, has a gap of 0.30 eV.", "The electrons with a U may settle in several states, and this is the lowest that a search found in this cell.", "The crystal comes out as a metal with its U, which suits insulators: a U favours moments, and an order of charges or orbitals that would open a gap can be missed."]}, "run_times": {"this_property": ["Our DFT code, r²SCAN+U single point with density of states, 2 runs (35 atoms, 120 k-points, 792-point k-mesh for the density of states, spin-polarised): 27 to 31 min each on 16 vCPUs (AMD EPYC).", "Of these, the runs added for the analysis of the shells (methods run: r²SCAN+U) used 7.2 vCPU-hours.", "Of these, the runs added for the analysis of the Fermi level (methods run: r²SCAN+U) used 8.2 vCPU-hours.", "A calculation may also rest on runs that weren't added for it."]}}